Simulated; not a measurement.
{"film": "amorphous In–W oxide (In:W = 14:1)", "defect": "one H in an oxygen vacancy", "series": "Single H atoms in oxygen vacancies in amorphous In–W oxide (In:W = 14:1), from site to site", "method": "Plane-wave PAW DFT in our DFT code, at the one k-point (¼, ¼, ¼) and at the film's own fixed lattice. r²SCAN found the structures, with the middle of a smooth cutoff at 330 eV in the searches and then at 540 eV. HSE06, DD-PBE0 and HISS are single points at those structures, at 510 eV. DD-PBE0 has 1/ε∞ = 0.24 of exact exchange, by the film's calculated ε∞, and HISS is a double range-separated hybrid. An even number of electrons was relaxed without spin, and then tested for a lower magnetic state in r²SCAN, but in the hybrids' single points only at saddles with a narrow gap, and where W has about a fifth or more of r²SCAN's highest filled level. \"HSE06, relaxed\" is no single point, but has each structure converged again in HSE06. At each charge DFT relaxed starting structures about the site, and for a full shell that stayed there a learned potential proposed more. The lowest form at the site was taken, which needn't be the lowest in the cell. Where hops were searched, it then settled, step by step, into any lower minimum that it reaches with its electrons kept, either over less than 0.2 eV or, if that minimum is no hop away, by a way no higher than its lowest hop. Values are for the settled form unless they say otherwise. No search was made for single electrons on one or two W ions, which r²SCAN may not hold. Only forms with the H on metal were searched, and a hydroxyl beside trapped electrons may lie lower, as one did by 1.1 eV in r²SCAN in a cell of amorphous SnO₂. Further electrons count as the defect's if a metal within 4.2 Å of the H has a good share of them, so their trap may be a new bond beside it. Some starts at −1 moved metals, an O or the H by 1 to 3 Å to make room for one, and how fast such a form arises is unknown. The learned potential followed up only the first round of those starts, and only where that gave a new or lower form. A formation energy has the Fermi level at the conduction edge, counts O from ½O₂ and H from ½H₂ at rest, and has Kumagai and Oba's correction for a charge's images. A level (q/q′) is the Fermi level at which those charges tie. Levels are counted from the same method's conduction edge in the perfect cell, with its atoms at rest, so a negative one is in the gap and a positive one in the band. That edge is at Γ, from a 2×2×2 mesh. Electrons that spread over more than a quarter of the atoms are the band's, and give no value. Atoms' shares and charges, lengths and harmonic wavenumbers are r²SCAN's. A free energy adds the ideal gas and three modes for each atom that comes or goes, and no other change in the film's vibrations or edges. To see whether the glass itself had relaxed, each full shell's form was undone, with any missing O put back in the best of up to 25 holes. A form one hop away wasn't, and may include such a gain. It's the end of one of the lowest few hops, and others may end lower. A metal counts as bonded to O and to H within 2.65 and 2.45 Å for In and 2.55 and 2.25 Å for W. A bond to O is broken or made if it passes that by 0.15 Å on both sides. Coordinates are in Å from the O, the vacant site, the H or the middle of two H.", "film's_making": "The film is modelled by 6 cubic and periodic cells of 156 atoms, with no surface and no hydrogen of their own. They're fully oxidised (In at +3, W at +6), so no cation dopes them, and they have no carriers. A learned potential cooled each from a melt, at 30 K/ps from 1,900 to 700 K, at no pressure. Its cations began mixed at random, and cells so small can't show whether they would separate. 1 more of this film's cells was dropped for beginning to crystallise. r²SCAN relaxed the cells to zero pressure, though a cube keeps a shear stress, mostly of 1 to 2 GPa, and aged them: it put a vacancy (neutral, and +2) or a proton at each O, or a hydride beside each metal atom, relaxed, undid that and relaxed again, and kept forms that were over 0.04 eV lower with no O–O or metal–metal bond. A wider search can still find lower ones. A sputtered or ALD film isn't made so, and its structure may differ.", "known_errors": "A random sample of defects was repeated, across some tens of amorphous oxides of In or Sn with various other cations. At the same structures, 34 r²SCAN levels differed in VASP by 0.03 eV, and 70 formation energies by 0.05 (root mean squares; 2 and 4% of the gap). From each method's conduction edge, 136 levels lay on average 0.53 eV higher in r²SCAN than in the RPA with G₀W₀'s edge, and 0.38 higher in HSE06 (20 and 14% of G₀W₀'s gap). DD-PBE0's and HISS's differed from the RPA's by 2 and 4% of it (root mean squares), though their gaps are 19 and 23% wider. None of those was a one-electron level, or that of a hydroxyl's own search. The following tests are of the same methods in amorphous In–Ga–Zn oxides, and not in this film. At 34 sites r²SCAN's search was repeated with twice the effort and another seed. Of their 60 forms, 49 kept their energy within 0.05 eV. Seven came out lower, by up to 0.4 eV (about 30% of r²SCAN's gap), and four higher, by up to 0.75. Forms in five compositions were relaxed again in cells eight times as large, in r²SCAN at the lower cutoff and with no new search. Some bare vacancies then gave their electrons to the band, and fell by 0.4 to 1.5 eV (30% of r²SCAN's gap or more), so the small cell can hold forms that a film wouldn't. They were all three neutral ones whose filled level lay within 0.3 eV of the conduction edge, three of 13 from there to 0.7, and seven of nine at +1 within 0.6, but none of 13 deeper forms. With electrons kept at the defect, 39 levels moved by 0.05 eV (root mean square; 4% of that gap), and 81 formation energies by 0.06, but 20 others, in which more than five atoms move over 0.5 Å, by 0.18 (15%). Those tests were made before starts that rearrange the film were added at −1. With about twice the starts, that form's energy then stayed within 0.05 eV at 11 of 16 sites, fell at two, by up to 0.7 eV (about half of r²SCAN's gap), and rose at three, by up to 0.5. In cells eight times as large, 20 forms with two electrons trapped beside one H were relaxed again too. Five of the nine whose filled level lay over r²SCAN's conduction edge or within 0.3 eV of it gave them to the band, but none of 11 deeper ones. With their electrons kept, their levels moved by 0.05 eV (root mean square; 3% of r²SCAN's gap).", "lab_check": "Nothing that this method gives for defects in this film has been checked against measurements. Against six measured amorphous oxides with Sn or Mg, HSE06's gaps were on average 31% too narrow, and HISS's and DD-PBE0's 12 and 15% off (root mean squares). What follows is of the same method in oxides of In, Ga and Zn alone. We found no measured thermodynamic level or formation energy of this defect in an amorphous film, so those and their trends with composition are unchecked. In crystalline ZnO, r²SCAN makes H on an O site a shallow donor, as is observed. Five of hydrogen's harmonic wavenumbers in crystalline ZnO and In₂O₃ were 5.3% from measured ones in r²SCAN (root mean square, with the stretches' anharmonicity taken out), which just misses our bar of 5%. This defect's two were 8% low and 5% high. HSE06's gap of amorphous InGaZnO₄ is 21% under measured ones, and DD-PBE0's and HISS's are 8 to 9% over.", "cell": {"atoms": "In56 W4 O96", "side_Å": 12.72, "film's_density_g/cm³": 7.04}, "site": "cell 6, site 130 (In3), an O that was chosen at random, apart from its cell's others", "that_O_in_the_perfect_film": {"its_metals_(and_how_many_O_each_has)": "In at 2.06 Å (5 O), In at 2.10 Å (6 O), In at 2.15 Å (6 O)", "Bader_charge_e": -1.27, "electron's_potential_energy_over_the_mean_at_O_eV": 0.2, "atoms_within_3.5_Å_xyz": "O 0.00 0.00 0.00; In -0.79 -1.67 0.91; In 1.88 -0.16 0.92; In -1.34 1.64 0.40; O 0.93 -1.54 2.26; O -2.82 0.58 -0.53; O 2.55 1.57 -0.26; O -1.21 1.12 2.60; O -0.47 2.91 -1.10; O -2.29 -2.15 -0.43; O 2.26 -2.15 -0.63; In -2.27 -0.82 -2.09; O -0.88 0.43 -3.09; O 1.91 1.22 2.54; In 0.73 -1.04 -3.21; O 2.49 -0.36 -2.39"}, "cell's_gap_eV": {"r²SCAN": 1.16, "HSE06": 2.12, "DD-PBE0": 2.72, "HISS": 3.06, "HSE06, relaxed": 2.18}, "calculated_static_permittivity_in_the_correction": 18.3, "charges": [{"charge": "+1", "starting_structures": "28", "hydrogen_is": "H on metal", "hydrogen": [{"nearest_O_Å": 2.604, "its_metals": "In at 1.92 Å (5 O), In at 2.01 Å (5 O), In at 2.27 Å (5 O)", "Bader_charge_e": -0.47}], "from_the_chosen_site_Å": 0.24, "film's_change": {"furthest_move": "O by 1.12 Å", "move_over_0.5_Å": "1 O and 1 In", "bonds_broken": "3 In–O", "bonds_made": "2 In–O"}, "atoms_within_3.5_Å_xyz": "H 0.00 0.00 0.00; In -0.95 -1.61 0.43; In 1.86 -0.22 0.72; In -1.49 1.70 0.22; O 0.79 -1.53 1.96; O -2.72 0.23 -0.43; O -0.53 -1.95 -1.95; O -0.41 2.50 -1.36; O -1.25 1.15 2.34; O 2.45 1.48 -0.52; O 1.83 1.26 2.25; O 2.25 -2.09 -0.77; In -2.40 -0.96 -2.31; In 1.29 3.20 -0.37; O -1.90 -1.84 2.26", "H's_wavenumbers_cm⁻¹": [1166, 1087, 684], "formation_energy_eV": {"r²SCAN": 2.68, "HSE06": 2.59, "DD-PBE0": 2.87, "HISS": 3.18, "HSE06, relaxed": 2.7}, "of_which_the_images'_correction_in_r²SCAN_eV": 0.05, "a_lower_form_one_hop_away": {"hop": "from H on metal to a hydroxyl", "barrier_in_r²SCAN_eV": 1.42, "formation_energy_eV": {"r²SCAN": 2.01, "HSE06": 2.02, "DD-PBE0": 2.29, "HISS": 2.91}}, "to_add_for_a_free_energy_eV": {"for its H, against 0.05 bar of H₂": {"100 °C": 0.3}, "note": "Those two gases can't be in equilibrium together. In H₂, water sets a far lower potential for O, which wasn't calculated."}}, {"charge": "0", "starting_structures": "10, of which 7 gave electrons to the conduction band", "hydrogen_is": "H on metal", "hydrogen": [{"nearest_O_Å": 2.693, "its_metals": "In at 1.87 Å (3 O), In at 2.01 Å (5 O)", "Bader_charge_e": -0.39}], "trapped_electrons": {"of_the_highest_filled_level": "In with 4 O has 20% (and gains 0.38 e), In with 3 O has 14% (and gains 0.45 e)", "closest_of_those_metals": "In–In at 2.91 Å, against 3.06 in the perfect film"}, "from_the_chosen_site_Å": 0.3, "film's_change": {"furthest_move": "O by 2.02 Å", "move_over_0.5_Å": "7 O and 2 In", "bonds_broken": "3 In–O", "bonds_made": "6 In–O"}, "trapped_electrons'_Kohn–Sham_level_eV": {"r²SCAN": -0.3, "HSE06": -0.84, "DD-PBE0": -1.43, "HISS": -1.47}, "formation_energy_eV": {"r²SCAN": 5.08, "HSE06": 5.01, "DD-PBE0": 5.01, "HISS": 5.43}}, {"charge": "−1", "starting_structures": "102, of which 67 gave electrons to the conduction band, 1 trapped their charge elsewhere in the film and 4 went to another place or bonding", "hydrogen_is": "H on metal", "hydrogen": [{"nearest_O_Å": 2.678, "its_metals": "In at 1.79 Å (4 O), In at 2.14 Å (5 O)", "Bader_charge_e": -0.41}], "trapped_electrons": {"of_the_highest_filled_level": "In with 3 O has 20% (and gains 0.56 e), In with 5 O has 18% (and gains 0.53 e)", "closest_of_those_metals": "In–In at 2.78 Å, against 3.62 in the perfect film"}, "from_the_chosen_site_Å": 0.28, "film's_change": {"furthest_move": "O by 2.65 Å", "move_over_0.5_Å": "10 O and 5 In", "bonds_broken": "12 In–O", "bonds_made": "13 In–O"}, "atoms_within_3.5_Å_xyz": "H 0.00 0.00 0.00; In -0.85 -1.24 0.97; In 1.93 0.03 0.91; O 1.98 1.78 -0.29; O 0.99 -1.38 2.09; O 2.31 -1.80 -0.51; O -2.79 0.88 -0.80; O -0.75 0.64 -2.88; O -2.35 -1.92 -0.32; In -2.24 -0.73 -2.03; O -1.32 0.97 2.76; In 0.76 -0.87 -3.11; O -0.70 -2.28 -2.50; O -0.34 -3.41 0.59; O 2.55 -0.13 -2.36; In 0.87 3.33 0.60", "H's_wavenumbers_cm⁻¹": [1546, 845, 518], "trapped_electrons'_Kohn–Sham_level_eV": {"r²SCAN": -0.32, "HSE06": -0.84, "DD-PBE0": -1.43, "HISS": -1.35, "HSE06, relaxed": -1.01}, "formation_energy_eV": {"r²SCAN": 4.79, "HSE06": 4.26, "DD-PBE0": 4.0, "HISS": 4.1, "HSE06, relaxed": 4.23}, "of_which_the_images'_correction_in_r²SCAN_eV": 0.08, "to_add_for_a_free_energy_eV": {"note": "Those two gases can't be in equilibrium together. In H₂, water sets a far lower potential for O, which wasn't calculated."}}], "level_(+1/−1)_from_the_conduction_edge_eV": {"r²SCAN": 1.06, "HSE06": 0.83, "DD-PBE0": 0.56, "HISS": 0.46, "HSE06, relaxed": 0.76}, "that_level_with_the_lower_forms_one_hop_away_eV": {"r²SCAN": 1.39, "HSE06": 1.12, "DD-PBE0": 0.85, "HISS": 0.59}, "stable_charge_at_the_conduction_edge,_before_any_hop": {"r²SCAN": "+1", "HSE06": "+1", "DD-PBE0": "+1", "HISS": "+1", "HSE06, relaxed": "+1"}, "those_methods_agree_on_it": true, "formation_energy_of_this_site's_vacancy_with_no_H,_before_any_settling_elsewhere,_by_charge_eV": {"+2": {"r²SCAN": 2.11, "HSE06": 2.03, "DD-PBE0": 2.61, "HISS": 3.01, "HSE06, relaxed": 2.19}, "0": {"r²SCAN": 3.29, "HSE06": 3.01, "DD-PBE0": 3.04, "HISS": 3.48, "HSE06, relaxed": 3.05}}, "energy_of_filling_it_from_H₂,_for_each_H,_with_electrons_at_the_conduction_edge_eV": {"from charge 0 to +1": {"r²SCAN": -0.61, "HSE06": -0.43, "DD-PBE0": -0.17, "HISS": -0.3, "HSE06, relaxed": -0.36}, "from charge +2 to +1": {"r²SCAN": 0.57, "HSE06": 0.56, "DD-PBE0": 0.26, "HISS": 0.17, "HSE06, relaxed": 0.51}}, "notes": ["At charge 0, in r²SCAN, the highest filled level lies over the conduction edge or within 0.6 eV of it, so in a larger cell the band may take its electrons.", "At charge 0, relaxing in HSE06 led to another structure, with a move of 1.1 Å, so that has no value.", "At charge 0, the search's lowest form didn't keep its electrons at the full cutoff, so this is the next that did, which lay 0.43 eV higher in the search.", "At charge −1, the film doesn't go back once the defect is undone, but in r²SCAN stays 1.30 eV over where it began.", "HSE06's relaxation of the perfect film moved an atom by 0.7 Å, so its formation energies may include a change of the film's own."], "note_on_the_runs": "A run of rough relaxations has up to four, with the time of all and the steps of the longest.", "run_times": ["rough r²SCAN relaxations of a search, in our DFT code, 57 runs (156 atoms): 62 to 1,371 s each on 4 vCPUs (AMD EPYC, AMD EPYC 9755, Intel Xeon).", "relaxations with a learned potential, and not DFT, 2 runs (156 atoms): 7 to 8 s each on one shared H100.", "r²SCAN relaxation and single point, in our DFT code, 8 runs (156 atoms): 319 to 1,082 s each on 8 vCPUs (AMD EPYC, AMD EPYC 9755, Intel Xeon).", "single points in HSE06, DD-PBE0, HISS, with the search for lower states, in our DFT code, 6 runs (156 atoms): 43 to 164 s each on one H100.", "HSE06 relaxation and single point, in our DFT code, 6 runs (156 atoms): 23 to 61 s each on one H100.", "r²SCAN force constants by finite differences, in our DFT code, 3 runs (156 atoms): 285 to 391 s each on 8 vCPUs (AMD EPYC 9755, Intel Xeon).", "the molecule O₂ in each method, in our DFT code (2 atoms): 331 s on 8 vCPUs (AMD EPYC 9755).", "the molecule H₂ in each method, in our DFT code (2 atoms): 312 s on 8 vCPUs (Intel Xeon).", "single points in r²SCAN, HSE06, DD-PBE0, HISS, with the search for lower states, in our DFT code (156 atoms): 118 s on one H100.", "single points in HSE06, with the search for lower states, in our DFT code (156 atoms): 45 s on one H100."]}